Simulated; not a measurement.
{"formula": "MgCo2", "space_group": "P6_3/mmc", "property": "Bader charges", "method": {"name": "r²SCAN, with Bader's analysis of the density", "program": "our DFT code", "known_error": "In our tests on over 100 crystals, our DFT code's and VASP's mean charges of an element differed by 0.01 e in the median, and by about 0.3 e at most, in perchlorates, where our DFT code's match a calculation with all the electrons."}, "notes": ["Sites are numbered by element in the order of the structure's list, and are given only where an element's atoms differ by 0.05 e or more.", "A Bader charge is not an oxidation state: in a salt it's usually smaller, and in an alloy it also counts how the atoms share the space.", "Our own script averages the atoms' charges, and gives any maximum of the density on a bond between two like atoms of a non-metal or metalloid to those atoms.", "Electrons between the atoms, as in an electride, count as an atom's unless the density has a maximum there.", "The remaining notes are on the crystal's structure and ground state.", "r²SCAN puts the magnetic metals Cr, Fe and Co too low in energy beside many of their compounds, so one that has been made can seem unstable, most of all where that element is among its competing phases.", "r²SCAN can give a metal moments that are too large, or that the real one lacks, and can choose the wrong order."], "values": {"mean_charges_e": {"Mg": 1.58, "Co": -0.79}, "charges_of_unlike_sites_e": {"Co1": -0.74, "Co2": -0.81}, "mean_basin_volumes_Å3": {"Mg": 5.6, "Co": 17.0}}, "structure": {"cell": {"a": 4.82, "c": 7.868}, "sites": [["Mg", "4f", "1/3", "2/3", 0.0621], ["Co", "2a", 0, 0, 0], ["Co", "6h", 0.8305, 0.661, 0.25]], "relaxed_in": "r²SCAN", "starting_structure": "a calculated one from the Materials Project"}, "ground_state": {"method": "r²SCAN", "program": "our DFT code", "energy_above_hull_meV_per_atom": 24, "magnetic_order": "ferromagnetic"}, "notes_on_the_results": {"notes": ["The remaining notes are on the crystal's structure and ground state.", "Another structure of this formula, in space group P6_3/mmc too but with its atoms arranged differently, lies 5 meV per atom below the crystal."]}, "run_times": {"this_property": ["Our DFT code, r²SCAN single point with Bader charges (12 atoms, 700 k-points, spin-polarised): 32 s on 16 vCPUs (AMD EPYC)."]}}